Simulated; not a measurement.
{"material": "amorphous InGaZnO₄", "defect": "Pb in place of In", "method": "These results are calculated by density functional theory, in the hybrid HSE06 unless a key names another functional. The film is modelled by 6 periodic cells, with no surface, which were chosen from 8 for a low energy and a wide gap. First the learned potential PET-MAD-S 1.6 quenched them from the melt at about 60 K/ps, with springs to keep hot anions from pairing. r²SCAN then aged each by keeping whichever of over 100 local disturbances lowered it, and r²SCAN+rVV10 relaxed it to zero stress. Plain r²SCAN then relaxed its atoms once more. Each site is a random In atom of a cell. The film only relaxes about the defect, and isn't melted or annealed with it, so an impurity that was there during growth may be bonded otherwise. Our plane-wave PAW DFT code relaxed each charge at fixed volume and spin, first in r²SCAN (500 eV) from distorted starts and from the neighbouring charges' structures, and then in HSE06 (450 eV) from the best of those, at the k-point (¼, ¼, ¼), with Γ too for the band edges. Spin–orbit coupling and zero-point motion are left out. Charged cells have Kumagai and Oba's correction, and vertical levels that of Gake et al., both in our own code, with the film's dielectric constants from perturbation theory in r²SCAN, at Γ in one to three of its cells.", "known_error": "In our tests, mostly on vacancies, H and main-group guests in oxides and nitrides, a site's thermodynamic level in HSE06 moved by 0.05 eV in VASP at the same structures (root mean square), by 0.2 in a cell four times as large, and by 0.2 with 60% more starts, which moved a mean of six sites by 0.1. Most hardly moved, and a few by 1 eV or more. Those starts moved HSE06's vertical levels by 0.4 eV, and formation energies in both HSE06 and r²SCAN by 0.2, apart from two sites in Si₃N₄. Where we compared them, HSE06's gaps of such cells lay from about 1.5 eV under measured ones (SiO₂ and AlN) to about 1 over (Nb₂O₅), so whether a level near an edge is in a real film's gap isn't settled.", "check_against_measurements": "In HSE06, eleven vertical levels in amorphous oxides were 0.9 eV from measured absorption, photoemission and detrapping energies (root mean square), which misses our bar of 0.6, though an absorption also has the attraction that these leave out. The error in a change was 1.2 eV, against 2.1 for predicting none. HSE06's thermodynamic levels in two silicate glasses failed against redox potentials in melts: under 80% of pairs were in order, and changes were worse than predicting none. A melt compensates each charge and these cells don't, and the errors follow the defect's charge, by about 1 eV for each unit.", "definitions": "A level is the Fermi level at which two relaxed charges are equal in energy, whatever barrier lies between them. A vertical level keeps the atoms of its first charge, and has no attraction between electron and hole. Each method's edges are its own highest filled and lowest empty levels of the same cell with nothing added. They can be tail states, and they and the film's own traps can lie on the miscoordinated atoms that a fast quench leaves. U is the level at which a charge gains an electron less that at which it loses one. It is given only at sites where every carrier is on or beside the defect, and the spin on the Pb changes in both steps with no bond between anions made or broken, so its mean needn't be the difference of the mean levels. A carrier counts as spread if under about half of it lies in a sphere of 15 atoms' volume. So small a cell can't hold a shallow, hydrogen-like state. A state with no unpaired electron is spin-restricted. Each method has its own state of each charge, which is the lowest that it found, except that one with a spread carrier has to be 0.7 eV lower to count, and one with a carrier trapped elsewhere 0.5 eV. Charges that weren't tried can be lower, as the film itself can trap further carriers. A bond is any contact within 0.45 Å of the covalent radii's sum that no third atom bridges at over 80°. Formation energies have the Fermi level at the method's own valence edge, and exchange atoms with fcc Pb and tetragonal In. They leave out what the glass itself gained, where undoing the defect shows a gain. If the Pb held all the change, its formal valence would be the charge plus 3. An atom's spin or share is that in its Voronoi cell.", "charges_tried": ["+1", "0", "−1"], "site": "3 of 6", "place_angstrom": [10.08, 5.67, 8.34], "bonds_of_the_In_that_was_there_in_r2scan": "O at 2.07, O at 2.10, O at 2.10, O at 2.13, O at 2.15 Å", "the_host_cells_atoms_by_number_of_bonds_in_r2scan": {"Ga": {"4": 9, "5": 6}, "In": {"5": 5, "6": 10}, "O": {"3": 24, "4": 36}, "Zn": {"4": 10, "5": 5}}, "structure_before_relaxing_made_from_the_r2scan_host": {"lattice_angstrom": [[11.193, -0.262, -0.136], [-0.263, 10.803, -0.078], [-0.131, -0.079, 10.673]], "positions_angstrom": {"Ga1": [0.13, 7.38, 0.63], "Ga2": [2.57, 9.74, 6.59], "Ga3": [3.86, 1.04, 4.49], "Ga4": [5.54, 6.13, 0.78], "Ga5": [6.96, 1.76, 7.5], "Ga6": [9.32, 9.32, 11.38], "Ga7": [7.17, 3.53, 2.09], "Ga8": [4.3, 9.15, 3.38], "Ga9": [9.48, 0.46, 6.67], "Ga10": [1.56, 3.1, 3.45], "Ga11": [9.74, 8.74, 3.86], "Ga12": [3.21, 8.13, 0.65], "Ga13": [6.94, 7.1, 3.56], "Ga14": [5.36, 2.3, 10.32], "Ga15": [8.97, 8.47, 6.85], "In16": [2.09, 1.77, 6.79], "In17": [7.76, 2.2, 4.61], "In18": [4.68, 3.79, 7.03], "In19": [1.55, 6.71, 3.29], "In20": [4.29, 6.9, 5.77], "In21": [10.52, 3.91, 1.05], "In22": [4.56, 4.21, 3.6], "In23": [0.8, 10.43, 9.0], "In24": [3.47, 1.12, 1.37], "In25": [7.38, 5.16, 6.05], "In26": [1.71, 4.87, 6.41], "In27": [4.36, 10.01, 8.98], "In28": [6.05, 9.75, 5.97], "In29": [10.47, 2.58, 8.89], "O30": [6.67, 5.79, 10.16], "O31": [5.87, 8.57, 9.52], "O32": [6.16, 5.68, 4.44], "O33": [0.9, 1.2, 2.87], "O34": [2.98, 0.22, 8.07], "O35": [9.38, 7.53, 10.98], "O36": [10.04, 7.03, 6.79], "O37": [8.85, 4.21, 4.88], "O38": [2.71, 8.86, 9.72], "O39": [5.22, -0.16, 4.45], "O40": [5.42, 5.82, 7.2], "O41": [2.51, 4.77, 2.8], "O42": [8.6, 4.72, 1.95], "O43": [3.66, 4.84, 5.39], "O44": [9.15, 9.92, 8.02], "O45": [8.77, 7.16, 3.83], "O46": [5.62, 4.69, 1.85], "O47": [3.22, 7.77, 4.12], "O48": [0.42, 6.83, 9.6], "O49": [-0.2, 3.56, 3.12], "O50": [3.35, 2.34, 3.22], "O51": [8.77, 1.85, 7.92], "O52": [-0.13, 6.12, 1.99], "O53": [9.45, 4.27, 9.84], "O54": [0.45, 5.91, 4.91], "O55": [8.03, 5.49, 7.95], "O56": [7.86, 10.2, 0.2], "O57": [9.86, 1.55, 5.19], "O58": [4.2, 8.91, 6.79], "O59": [9.37, 9.59, 5.44], "O60": [5.9, 2.95, 8.68], "O61": [3.92, 3.08, 0.32], "O62": [7.15, 2.77, 0.35], "O63": [11.04, 4.04, 7.35], "O64": [5.83, 8.32, 4.36], "O65": [7.58, 0.6, 5.98], "O66": [0.3, 1.29, 7.91], "O67": [6.65, 3.17, 6.26], "O68": [9.58, 9.92, 2.47], "O69": [3.78, 6.37, 0.36], "O70": [10.19, 1.86, 0.18], "O71": [6.25, 0.13, 8.1], "O72": [2.97, 10.47, 2.74], "O73": [1.63, 8.0, 1.54], "O74": [8.46, 1.89, 2.61], "O75": [1.28, 3.08, 5.32], "O76": [-0.26, 9.97, 10.75], "O77": [1.03, 9.05, 7.35], "O78": [1.89, 1.07, 10.51], "O79": [2.33, 6.77, 6.89], "O80": [4.07, 2.02, 6.03], "O81": [2.71, 3.54, 7.93], "O82": [0.37, 8.59, 4.12], "O83": [4.63, 8.82, 1.57], "O84": [7.16, 8.22, 7.02], "O85": [6.14, 2.79, 3.45], "O86": [6.78, 7.31, 1.72], "O87": [5.08, 0.62, 0.07], "O88": [1.14, 3.99, 0.0], "O89": [2.34, 0.1, 5.33], "Zn90": [9.83, 5.36, 3.58], "Zn91": [2.28, 2.82, 9.67], "Zn92": [7.39, 9.79, 8.87], "Zn93": [10.49, 3.36, 5.53], "Zn94": [0.44, 1.03, 1.0], "Zn95": [2.74, 4.76, 0.84], "Zn96": [8.29, 6.26, 0.84], "Zn97": [6.44, 6.92, 8.48], "Zn98": [6.34, 9.05, 0.74], "Zn99": [7.48, 4.16, 9.4], "Zn100": [1.2, 10.24, 3.52], "Zn101": [8.39, 1.27, 0.77], "Zn102": [10.22, 1.29, 3.25], "Zn103": [0.48, 7.66, 5.94], "Zn104": [1.86, 7.53, 8.55], "Pb105": [10.08, 5.67, 8.34]}}, "gap_in_hse06_ev": 2.7, "gap_in_r2scan_ev": 1.5, "levels": [{"charges": "+1/0", "above_valence_edge_in_hse06_ev": 2.41, "below_conduction_edge_in_hse06_ev": 0.29, "above_valence_edge_in_r2scan_ev": 1.46}, {"charges": "0/−1", "above_valence_edge_in_hse06_ev": 2.1, "below_conduction_edge_in_hse06_ev": 0.61, "above_valence_edge_in_r2scan_ev": 1.23}, {"charges": "+1/−1", "above_valence_edge_in_hse06_ev": 2.25, "below_conduction_edge_in_hse06_ev": 0.45, "above_valence_edge_in_r2scan_ev": 1.34}], "vertical_levels": [{"from_charge": "0", "to_charge": "+1", "above_valence_edge_in_hse06_ev": 1.28, "below_conduction_edge_in_hse06_ev": 1.42}, {"from_charge": "0", "to_charge": "−1", "above_valence_edge_in_hse06_ev": 3.16, "below_conduction_edge_in_hse06_ev": -0.46, "notes_on_hse06": ["Here it lies within the conduction band."]}, {"from_charge": "−1", "to_charge": "0", "above_valence_edge_in_hse06_ev": 0.74, "below_conduction_edge_in_hse06_ev": 1.96}], "u_by_charge_in_hse06_ev": {"0": -0.32}, "states_in_hse06": [{"charge": "+1", "unpaired_electrons": 0, "lowest_of_the_charges_tried_at_fermi_levels": "below 2.25 eV", "formation_energy_in_r2scan_ev": 1.15, "correction_included_in_hse06_ev": 0.21, "bonds_of_the_added_Pb": "O at 2.08, O at 2.09, O at 2.10, O at 2.10, O at 2.14 Å", "unpaired_electrons_tried_in_either_method": [0], "starts": {"HSE06": 1, "r²SCAN": 8}, "largest_force_ev_per_angstrom": 0.01, "relaxed_positions_of_atoms_that_moved_over_0.15_angstrom": {"O66": [0.41, 1.34, 8.01]}}, {"charge": "0", "unpaired_electrons": 1, "carriers": "on or beside the defect", "formation_energy_in_r2scan_ev": 2.61, "bonds_of_the_added_Pb": "O at 2.20, O at 2.20, O at 2.21, O at 2.26, O at 2.26 Å", "atoms_with_most_spin": [{"atom": "Pb105", "spin": 0.27}, {"atom": "O48", "spin": 0.19, "from_the_added_atom_angstrom": 2.3, "bonds": "Ga at 1.82, Zn at 1.91, Pb at 2.26 Å"}, {"atom": "O36", "spin": 0.14, "from_the_added_atom_angstrom": 2.2, "bonds": "Ga at 1.79, Zn at 1.95, Pb at 2.20 Å"}, {"atom": "O55", "spin": 0.11, "from_the_added_atom_angstrom": 2.2, "bonds": "In at 2.02, Zn at 2.05, Zn at 2.20, Pb at 2.20 Å"}], "unpaired_electrons_tried_in_either_method": [1], "starts": {"HSE06": 1, "r²SCAN": 12}, "largest_force_ev_per_angstrom": 0.038, "relaxed_positions_of_atoms_that_moved_over_0.15_angstrom": {"Ga9": [9.34, 0.42, 6.58], "O36": [9.96, 7.03, 6.59], "O48": [0.65, 6.81, 9.73], "O59": [9.24, 9.59, 5.35], "O66": [0.44, 1.35, 8.05]}}, {"charge": "−1", "unpaired_electrons": 0, "carriers": "on or beside the defect", "lowest_of_the_charges_tried_at_fermi_levels": "above 2.25 eV", "formation_energy_in_r2scan_ev": 3.84, "correction_included_in_hse06_ev": 0.02, "bonds_of_the_added_Pb": "O at 2.23, O at 2.31, O at 2.34, O at 2.35 Å", "unpaired_electrons_tried_in_either_method": [0, 2], "starts": {"HSE06": 1, "r²SCAN": 20}, "largest_force_ev_per_angstrom": 0.034, "relaxed_positions_of_atoms_that_moved_over_0.15_angstrom": {"Ga1": [0.22, 7.44, 0.8], "Ga15": [8.82, 8.44, 6.69], "O32": [6.14, 5.91, 4.55], "O36": [9.75, 6.95, 6.37], "O39": [5.12, -0.11, 4.56], "O44": [9.07, 9.83, 7.9], "O45": [8.8, 7.17, 3.6], "O48": [1.13, 6.62, 10.18], "O59": [9.24, 9.62, 5.33], "O64": [6.08, 8.64, 4.11], "O73": [1.65, 8.19, 1.77], "O84": [7.03, 8.17, 6.92], "O88": [1.05, 3.86, -0.03], "Zn95": [2.26, 5.21, 0.68], "Zn104": [1.95, 7.44, 8.66], "Pb105": [10.14, 5.88, 8.4]}}]}